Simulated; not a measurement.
{"formula": "LiMnIO6", "space_group": "P312", "property": "effective masses", "method": {"name": "r²SCAN without spin–orbit coupling or phonons, as the bare bands' conductivity masses, averaged over each edge's carriers at 300 K", "program": "The DFT code and BoltzTraP2 26.3.1", "known_error": "We have no test on magnets, whose masses depend strongly on the functional."}, "notes": ["A carrier's mass is the harmonic mean over directions.", "The distance to the next band is the least at one k-point, among the states within 0.1 eV of the edge.", "The masses are averaged over magnetic domains.", "The moments are held in their order, which a real crystal may have lost at 300 K. Another order, even of nearly the same energy, can halve or double a heavy mass.", "The remaining notes are on the crystal's structure and ground state.", "r²SCAN can choose the wrong magnetic order, or give one to a crystal that really has none."], "caution": "The crystal's structure or ground state is in some doubt; see the notes after the results.", "structure": {"cell": {"a": 4.964, "c": 4.699}, "sites": [["Li", "1a", 0, 0, 0], ["Mn", "1d", "1/3", "2/3", 0.5], ["I", "1f", "2/3", "1/3", 0.5], ["O", "6l", 0.3666, 0.0014, 0.7213]], "relaxed_in": "r²SCAN", "starting_structure": "a calculated one, made by putting other elements into a structure from the Materials Project or the Crystallography Open Database and relaxing it with the learned potential PET-OMat"}, "values": {"electron_mass_mₑ": 2.5, "electron_masses_by_direction_mₑ": {"in the ab plane": 1.8, "along c": 9.5}, "electron_density_of_states_mass_mₑ": 2.8, "effective_density_of_conduction_states_at_300_K_per_cm3": 1.2e+20, "distance_to_the_next_conduction_band_of_its_spin_eV": 0.29, "hole_mass_mₑ": 2.8, "hole_masses_by_direction_mₑ": {"in the ab plane": 3.2, "along c": 2.3}, "hole_density_of_states_mass_mₑ": 2.7, "effective_density_of_valence_states_at_300_K_per_cm3": 1.1e+20, "distance_to_the_next_valence_band_of_its_spin_eV": 0.17}, "ground_state": {"method": "r²SCAN", "program": "dft", "energy_above_hull_meV_per_atom": 18, "magnetic_order": "antiferromagnetic"}, "notes_on_the_results": {"notes": ["The magnetic cell is twice as large as the crystal's primitive cell. That folds the bands, so the next band can be the same one, brought from another wavevector.", "The remaining notes are on the crystal's structure and ground state.", "Without a U, the gap in r²SCAN of a compound with moments on an open d shell can be several times too narrow."]}, "run_times": {"this_property": ["r²SCAN single point with band energies, 5 runs (18 atoms, 256 k-points, spin-polarised): from 16 s (bands at 84 k-points) to 88 s (bands at 295 k-points) on 16 vCPUs, summing to 3.7 min.", "BoltzTraP2, band interpolation and Boltzmann transport (18 atoms, 12 bands, 431 irreducible k-points): 11 s on 4 vCPUs (Intel Xeon).", "Together these used 60 vCPU-minutes."]}}